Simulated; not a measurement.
{"formula": "Co2RuInC", "space_group": "P4/mmm", "property": "plasma frequency and Fermi velocity", "method": {"name": "r²SCAN", "program": "The DFT code and BoltzTraP2 26.3.1", "known_error": "In our tests on 28 metals, its plasma frequencies missed the measured ones by 13% in the median and were mostly too high, most of all in the magnets Fe and FeSn, at 1.7 and 2.6 times the measured."}, "notes": ["BoltzTraP2 interpolated the bands from 168 irreducible k-points. The sums over the Fermi surface are at 300 K, without spin–orbit coupling. The plasma frequency is Drude's, unscreened. All electrons are taken to have one mean free path λ, which isn't calculated. Correlations that make electrons heavier are left out.", "These are the figures of the magnetic order that is given, and can change much with that order.", "The remaining notes are on the crystal's structure and ground state.", "r²SCAN puts the magnetic metals Cr, Fe and Co too low in energy beside many of their compounds, so one that has been made can seem unstable, most of all where that element is among its competing phases.", "r²SCAN can give a metal moments that are too large, or that the real one lacks, and can choose the wrong order."], "values": {"plasma_frequency_eV": 2.52, "rms_fermi_velocity_1e5_m_per_s": 2.82, "resistivity_times_mean_free_path_1e-16_ohm_m2": 23.4, "lowest_plasma_frequency_eV": 2.18, "highest_plasma_frequency_eV": 2.67, "resistivity_times_mean_free_path_along_best_axis_1e-16_ohm_m2": 20.6, "resistivity_times_mean_free_path_along_worst_axis_1e-16_ohm_m2": 32.2}, "structure": {"cell": {"a": 3.876, "c": 4.029}, "sites": [["Co", "2e", 0, 0.5, 0.5], ["Ru", "1a", 0, 0, 0], ["In", "1c", 0.5, 0.5, 0], ["C", "1b", 0, 0, 0.5]], "relaxed_in": "r²SCAN", "starting_structure": "a calculated one from the Alexandria database"}, "ground_state": {"method": "r²SCAN", "program": "dft", "energy_above_hull_meV_per_atom": 128, "magnetic_order": "antiferromagnetic"}, "notes_on_the_results": {"notes": ["The plasma frequency is 2.67 eV in the ab plane and 2.18 along c, with a root mean square of 2.52. On their own k-mesh, these sums have 0.37 states per eV and atom at the Fermi level.", "The resistivity times λ is 20.6 × 10⁻¹⁶ Ω m² in the ab plane and 32.2 along c, with a harmonic mean of 23.4."]}, "run_times": {"this_property": ["r²SCAN single point with band energies, 3 runs (10 atoms, 726 k-points, spin-polarised): from 16 s (bands at 168 k-points) to 28 s (bands at 72 k-points) on 16 vCPUs, summing to 61 s.", "BoltzTraP2, band interpolation and Boltzmann transport, 2 runs (10 atoms, 10 bands): 4 s (72 irreducible k-points) and 4 s (168 irreducible k-points) on 4 vCPUs (AMD EPYC).", "Together these used 17 vCPU-minutes."]}}